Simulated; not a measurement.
{"formula": "AgAu2Sn4", "space_group": "C2/m", "property": "Bader charges", "method": {"name": "r²SCAN, with Bader's analysis of the density", "program": "our DFT code", "known_error": "In our tests on over 100 crystals, our DFT code's and VASP's mean charges of an element differed by 0.01 e in the median, and by about 0.3 e at most, in perchlorates, where our DFT code's match a calculation with all the electrons."}, "notes": ["Sites are numbered by element in the order of the structure's list, and are given only where an element's atoms differ by 0.05 e or more.", "A Bader charge is not an oxidation state: in a salt it's usually smaller, and in an alloy it also counts how the atoms share the space.", "Our own script averages the atoms' charges, and gives any maximum of the density on a bond between two like atoms of a non-metal or metalloid to those atoms.", "Electrons between the atoms, as in an electride, count as an atom's unless the density has a maximum there.", "The values leave out spin–orbit coupling.", "The remaining notes are on the crystal's structure and ground state.", "r²SCAN puts grey tin, the reference for Sn, about 0.1 eV per atom too far below white tin, the metal (against the real difference in Mehl et al., arXiv:2010.07168). So a metal's formation energy can be about 0.1 eV too high for each Sn atom, as our fit to measured intermetallics also finds, with a wide scatter. That changes its energy above the hull only where elemental Sn is a competing phase."], "structure": {"cell": {"a": 12.999, "b": 4.355, "c": 7.04, "beta": 121.72}, "sites": [["Ag", "2a", 0, 0, 0], ["Au", "4i", 0.2584, 0, 0.2755], ["Sn", "4i", 0.1112, 0, 0.474], ["Sn", "4i", 0.3663, 0, 0.0273]], "relaxed_in": "r²SCAN", "starting_structure": "a calculated one from the Alexandria database"}, "values": {"mean_charges_e": {"Ag": -0.26, "Au": -0.9, "Sn": 0.51}, "charges_of_unlike_sites_e": {"Sn1": 0.48, "Sn2": 0.55}, "mean_basin_volumes_Å3": {"Ag": 20.0, "Au": 25.6, "Sn": 24.6}}, "ground_state": {"method": "r²SCAN", "program": "our DFT code", "energy_above_hull_meV_per_atom": 42, "magnetic_order": "none"}, "run_times": {"this_property": ["Our DFT code, r²SCAN single point with Bader charges (7 atoms, 576 k-points): 16 s on 16 vCPUs (Intel Xeon)."]}}